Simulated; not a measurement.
{"formula": "Pd14AuSn", "space_group": "Amm2", "property": "Bader charges", "method": {"name": "r²SCAN, with Bader's analysis of the density", "program": "our DFT code", "known_error": "In our tests on over 100 crystals, our DFT code's and VASP's mean charges of an element differed by 0.01 e in the median, and by about 0.3 e at most, in perchlorates, where our DFT code's match a calculation with all the electrons."}, "notes": ["Sites are numbered by element in the order of the structure's list, and are given only where an element's atoms differ by 0.05 e or more.", "A Bader charge is not an oxidation state: in a salt it's usually smaller, and in an alloy it also counts how the atoms share the space.", "Our own script averages the atoms' charges, and gives any maximum of the density on a bond between two like atoms of a non-metal or metalloid to those atoms.", "Electrons between the atoms, as in an electride, count as an atom's unless the density has a maximum there.", "The values leave out spin–orbit coupling."], "caution": "The crystal's structure or ground state is in some doubt; see the notes after the results.", "values": {"mean_charges_e": {"Pd": -0.05, "Au": -0.28, "Sn": 0.96}, "charges_of_unlike_sites_e": {"Pd1": -0.01, "Pd2": -0.02, "Pd3": 0.0, "Pd4": -0.07, "Pd5": -0.01, "Pd6": -0.12, "Pd7": -0.06}, "mean_basin_volumes_Å3": {"Pd": 15.3, "Au": 17.3, "Sn": 14.7}}, "structure": {"cell": {"a": 9.133, "b": 5.628, "c": 9.584}, "sites": [["Pd", "2a", 0, 0, 0], ["Pd", "2a", 0, 0, 0.4997], ["Pd", "4c", 0.2463, 0, 0.1685], ["Pd", "4c", 0.2491, 0, 0.6689], ["Pd", "4d", 0, 0.2497, 0.7497], ["Pd", "4e", 0.5, 0.2488, 0.0876], ["Pd", "8f", 0.2484, 0.2487, 0.9191], ["Au", "2b", 0.5, 0, 0.3371], ["Sn", "2b", 0.5, 0, 0.8374]], "relaxed_in": "r²SCAN", "starting_structure": "a calculated one from the Alexandria database"}, "ground_state": {"method": "r²SCAN", "program": "our DFT code", "energy_above_hull_meV_per_atom": 40, "magnetic_order": "ferromagnetic", "kind_of_order_is_decided_in_this_method": false}, "notes_on_the_results": {"notes": ["The remaining notes are on the crystal's structure and ground state.", "The magnetic order is undecided, since the lowest states are too close to rank with confidence. DFT often gives a metal weak moments that the real one lacks, so this one's may not be real."]}, "run_times": {"this_property": ["Our DFT code, r²SCAN single point with Bader charges (16 atoms, 960 k-points, spin-polarised): 7.1 min on 16 vCPUs (Intel Xeon)."]}}